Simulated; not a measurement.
{"formula": "Sm3Si2O6Cl5", "space_group": "C2/m", "property": "Bader charges", "method": {"name": "r²SCAN, with Bader's analysis of the density", "program": "our DFT code", "known_error": "In our tests on ten compounds of lanthanides with 4f in the core, our DFT code's charge on the lanthanide was 0.03 to 0.08 e higher than VASP's, and no other element's differed by more."}, "notes": ["Sites are numbered by element in the order of the structure's list, and are given only where an element's atoms differ by 0.05 e or more.", "A Bader charge is not an oxidation state: in a salt it's usually smaller, and in an alloy it also counts how the atoms share the space.", "Our own script averages the atoms' charges, and gives any maximum of the density on a bond between two like atoms of a non-metal or metalloid to those atoms.", "The remaining notes are on the crystal's structure and ground state.", "Sm is calculated as trivalent, with its 4f electrons held in the core, so their moment and levels are left out. Its PAW file is pslibrary's, regenerated with an added f projector that was set by agreement with VASP.", "Sm's empty 4f level may really lie below the conduction band, and narrow the gap.", "The gap in r²SCAN is usually too narrow, unless a real 4f level lies inside it."], "structure": {"cell": {"a": 10.64, "b": 10.579, "c": 11.913, "beta": 103.1}, "sites": [["Sm", "4e", 0.25, 0.25, 0], ["Sm", "8j", 0.1665, 0.248, 0.6687], ["Si", "8j", 0.036, 0.1445, 0.1419], ["O", "4g", 0, 0.1465, 0], ["O", "4i", 0.0464, 0, 0.1865], ["O", "8j", 0.086, 0.2155, 0.828], ["O", "8j", 0.1736, 0.2147, 0.1719], ["Cl", "4i", 0.2314, 0, 0.6684], ["Cl", "4i", 0.3157, 0, 0.0036], ["Cl", "4i", 0.3819, 0, 0.3588], ["Cl", "8j", 0.106, 0.2127, 0.4203]], "relaxed_in": "r²SCAN", "starting_structure": "a calculated one from the Materials Project"}, "values": {"mean_charges_e": {"Sm": 2.24, "Si": 3.34, "O": -1.61, "Cl": -0.75}, "charges_of_unlike_sites_e": {"O1": -1.7, "O2": -1.69, "O3": -1.57, "O4": -1.57}, "mean_basin_volumes_Å3": {"Sm": 16.5, "Si": 2.7, "O": 16.4, "Cl": 33.1}}, "ground_state": {"method": "r²SCAN", "program": "our DFT code", "energy_above_hull_meV_per_atom": 12, "magnetic_order_without_4f_moments": "none"}, "notes_on_the_results": {"notes": ["The basins leave out 2% of the cell, where the density is under 0.001 electrons per bohr³."]}, "run_times": {"this_property": ["Our DFT code, r²SCAN single point with Bader charges (32 atoms, 72 k-points): 24 s on 16 vCPUs (AMD EPYC)."]}}